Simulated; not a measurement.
{"formula": "Ni2FeSnO6", "space_group": "R3", "property": "magnetocrystalline anisotropy and orbital moments", "method": {"name": "r²SCAN with spin–orbit coupling, by second variation with a local stand-in for r²SCAN's exchange–correlation kernel in the spins' response", "program": "dft", "known_error": "On 20 ferromagnetic metals in our tests, given their measured structures and orders, it had the measured easy direction for 15 and the anisotropy constant within a factor of two for 10, but another order can reverse its sign."}, "notes": ["The finest k-mesh has 3,456 points, with 68 empty bands and a smearing of 0.1 eV.", "The remaining notes are on the crystal's structure and ground state.", "r²SCAN+U can choose the wrong magnetic order, or give one to a crystal that really has none."], "caution": "The crystal's structure or ground state is in some doubt; see the notes after the results.", "values": {"anisotropy_constant_MJ_per_m3": null}, "structure": {"cell": {"a": 5.102, "c": 13.771}, "sites": [["Ni", "3a", 0, 0, 0], ["Ni", "3a", 0, 0, 0.4993], ["Fe", "3a", 0, 0, 0.2044], ["Sn", "3a", 0, 0, 0.7025], ["O", "9b", 0.0062, 0.6979, 0.5968], ["O", "9b", 0.0112, 0.3042, 0.0975]], "relaxed_in": "r²SCAN+U (U = 2.4 eV on Ni and 2.5 eV on Fe)", "starting_structure": "a calculated one from the Alexandria database"}, "ground_state": {"method": "r²SCAN+U", "program": "dft", "energy_above_hull_meV_per_atom": 70, "magnetic_order": "ferrimagnetic"}, "notes_on_the_results": {"notes": ["None of the figures below is given as a value, since it is an oxide or a halide that comes out as a metal, which is often false and then spoils the anisotropy.", "Spin–orbit coupling is added to the collinear state by second variation. In r²SCAN the spin moments within atomic spheres are Ni1 −1.24, Ni2 −1.31, Fe 3.87, O1 0.09, O2 0.04 μB. This calculation leaves out the U, so its moments and gap differ from the ground state's. The net spin moment gives μ₀M = 0.23 T. The magnetic atoms are taken to be those of Ni1, Ni2 and Fe.", "The easy axis comes out as c. Spins at right angles to it, along a, cost 0.0019 meV per magnetic atom more, so K = 0.0088 MJ/m³, to within about 0.0209 from the k-points and their smearing.", "Orbital moments within atomic spheres, in second variation, with the spins along c and then along a, and positive where parallel to the atom's spin: Ni1 0.051 and 0.053; Ni2 0.054 and 0.056; Fe 0.014 and 0.014 μB.", "In the calculated order, spins are opposed in all of the Fe–Ni1 pairs at 2.81 Å and in all of the Fe–Ni2 pairs at 2.99 Å. An element's sites are numbered as they come in the structure. The real crystal's pattern can be another.", "The remaining notes are on the crystal's structure and ground state.", "The crystal comes out as a metal with its U, which suits insulators: a U favours moments, and an order of charges or orbitals that would open a gap can be missed."]}, "run_times": {"this_property": ["r²SCAN single point with force-theorem magnetic anisotropy, 2 runs (10 atoms, 432 k-points, spin-polarised): 47 s and 2.5 min (3,456-point k-mesh for the non-self-consistent bands) on 16 vCPUs (AMD EPYC).", "pymatgen, Ewald sums of magnetic dipoles: 1 s on 4 vCPUs (Intel Xeon).", "Together these used 53 vCPU-minutes."]}}